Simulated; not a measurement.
{"formula": "Rh2NiGe", "space_group": "Fm-3m", "property": "magnetic moments under pressure", "method": {"name": "r²SCAN, from cells of slightly less and more volume with the shape and atoms relaxed, at 0 K", "program": "dft", "known_error": "In our tests of r²SCAN on three strongly magnetic metals, the net moment's fall with pressure was within 12% of the measured one in two of them, but three times too small in YFe₂, and in 29 crystals whose d ln m/d ln V was 1 or more, another meta-GGA found no magnetic order in half, and typically differed by a factor of two in the rest."}, "notes": ["The remaining notes are on the crystal's structure and ground state.", "r²SCAN can give a metal moments that are too large, or that the real one lacks, and can choose the wrong order."], "caution": "The crystal's structure or ground state is in some doubt; see the notes after the results.", "values": {"log_moment_slope_with_log_volume": 1.08, "hydrostatic_bulk_modulus_GPa": 222}, "structure": {"cell": {"a": 5.928}, "sites": [["Rh", "8c", 0.25, 0.25, 0.25], ["Ni", "4a", 0, 0, 0], ["Ge", "4b", 0.5, 0.5, 0.5]], "relaxed_in": "r²SCAN", "starting_structure": "a calculated one from the Alexandria database"}, "ground_state": {"method": "r²SCAN", "program": "dft", "energy_above_hull_meV_per_atom": 28, "magnetic_order": "antiferromagnetic"}, "notes_on_the_results": {"notes": ["With 2% less and more volume (steps of 0.02 in ln V), and the shape and atoms relaxed, in the same magnetic order, the pressure changes by +4.66 and −4.22 GPa, which is a bulk modulus of 222 GPa.", "The integral of the spin density's size, which is 0.41 μB per atom, changes by −2.23% when squeezed and by +2.09% when stretched, so d ln m/d ln V is 1.08.", "The remaining notes are on the crystal's structure and ground state.", "In its magnetic order, a distortion strains the crystal by up to 0.6% and shifts atoms by up to 0.06 Å, which is averaged out in the structure that is given."]}, "run_times": {"this_property": ["r²SCAN relaxation in a fixed cell, 5 runs (16 atoms, 432 k-points, spin-polarised): from 39 s to 61 s (both of those: 2 steps) on 16 vCPUs (Intel Xeon), summing to 4.3 min."]}}